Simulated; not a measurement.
{"formula": "Sb5Se8", "space_group": "F-43m", "property": "Mössbauer parameters", "of": {"nucleus": "121Sb"}, "method": {"name": "r²SCAN+rVV10", "program": "dft", "known_error": "In our tests its isomer shifts missed 16 measured ones by 0.5 mm/s on average, and its quadrupole couplings missed 83 measured ones of various elements, three of them Sb's, by 10% in the median."}, "notes": ["The parameters are for atoms at rest. Velocities are for the γ ray of 37.13 keV. The coupling is eQVzz, for the ground level's tabulated quadrupole moment Q of −543 mb (Stone, IAEA, INDC(NDS)-0833, 2021). A site's number counts its element's sites in the structure's order.", "The isomer shift is against InSb, from the density at the nucleus by a straight line that is fitted to the measured shifts of 16 sites. In our tests that line put InSb itself at +0.47 mm/s, and not at zero. How well it ranks similar crystals hasn't been tested.", "Spin–orbit coupling is left out, which can move the gradients at and beside Sb. In our tests it moved some heavy elements' by next to nothing, and Bi's in Bi₂Se₃ by over half."], "structure": {"cell": {"a": 11.732}, "sites": [["Sb", "4a", 0, 0, 0], ["Sb", "16e", 0.3839, 0.3839, 0.3839], ["Se", "16e", 0.1276, 0.1276, 0.1276], ["Se", "16e", 0.619, 0.619, 0.619]], "relaxed_in": "r²SCAN+rVV10", "starting_structure": "a calculated one from the Alexandria database"}, "values": {"sites": {"Sb1": {"isomer_shift_mm_per_s": -3.4, "quadrupole_coupling_mm_per_s": 0}, "Sb2": {"isomer_shift_mm_per_s": -7.26, "quadrupole_coupling_mm_per_s": 2.44, "Vzz_1e21_V_per_m2": -5.56, "asymmetry": 0, "Vzz_axis": "along ⟨111⟩"}}, "mean_isomer_shift_mm_per_s": -6.49}, "ground_state": {"method": "r²SCAN+rVV10", "program": "dft", "energy_above_hull_meV_per_atom": 93, "magnetic_order": "none"}, "notes_on_the_results": {"notes": ["By Löwdin's projections, Sb1's valence shell holds 1.69 s and 2.54 p electrons; Sb2's valence shell holds 1.92 s and 2.44 p electrons, of which the p orbital along the axis of Vzz holds 0.86 electrons, and the two across it 0.79 each on average. These counts move charge from anions to cations, so they compare only between sites with like neighbours, and to about 0.03 electron. In our tests an imbalance of under 0.2 electron followed the gradient poorly. In a few test crystals an s electron was worth about −19 mm/s of shift, and a p electron +1."]}, "run_times": {"this_property": ["r²SCAN+rVV10 single point with electric field gradients (13 atoms, 8×8×8 k-mesh): 23 s on 16 vCPUs (AMD EPYC).", "r²SCAN+rVV10 single point with electric field gradients (13 atoms, 6×6×6 k-mesh): 27 s on 4 vCPUs (AMD EPYC).", "r²SCAN+rVV10 single point (13 atoms, 6×6×6 k-mesh): 54 s on 4 vCPUs (AMD EPYC).", "Together these used 12 vCPU-minutes."]}}